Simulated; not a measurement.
{"formula": "TlClO3", "space_group": "R3m", "property": "second-order optical susceptibility", "method": {"name": "r²SCAN perturbation theory to third order, for the electrons at low frequency with the ions held", "program": "The DFT code, with our own scripts for the figures over directions", "known_error": "In our tests on 17 crystals with gaps over 1.5 eV in r²SCAN, a main entry was typically 15% from the one measured with infrared light and at worst 3 times it, in NaNO₂, and small entries were far rougher."}, "notes": ["The response has local fields but no excitons, and keeps r²SCAN's own gap, which is about 4.9 eV on its k-mesh, though a mesh can miss the band edges.", "d is half of χ⁽²⁾, in Voigt's notation with x along a and z along c. Symmetry, and Kleinman's at low frequency, gives the entries that aren't listed, and all change sign in the inverted crystal.", "A powder's d is Kurtz and Perry's root mean square over orientations, which ignores phase matching. The largest d is a size, without its sign.", "Miller's ratio is the powder's d over the cube of the mean linear susceptibility.", "The tests that give the known error had no compound of Tl.", "The values leave out spin–orbit coupling.", "The remaining notes are on the crystal's structure and ground state.", "The gap in r²SCAN is typically 20 to 30% too narrow, by our tests.", "With spin–orbit coupling a gap in r²SCAN is usually too narrow, so it needn't be nearer the real one than the gap without."], "values": {"powder_d_pm_per_V": 2.22, "largest_d_with_pump_and_harmonic_polarised_alike_pm_per_V": 3.16, "light_polarised_for_that_d": "along c", "d_pm_per_V": {"d33": 3.16, "d22": 1.82, "d31": -1.75}, "refractive_indices_for_light_polarised": {"across c": 1.839, "along c": 1.707}, "miller_ratio_pm_per_V": 0.202}, "structure": {"cell": {"a": 6.049, "c": 8.096}, "sites": [["Tl", "3a", 0, 0, 0], ["Cl", "3a", 0, 0, 0.4765], ["O", "9b", 0.1321, 0.8679, 0.4059]], "relaxed_in": "r²SCAN", "starting_structure": "a calculated one from the Materials Project"}, "ground_state": {"method": "r²SCAN", "program": "dft", "energy_above_hull_meV_per_atom": 174, "magnetic_order": "none"}, "run_times": {"this_property": ["r²SCAN DFPT Raman tensors and χ⁽²⁾ with their ground state (5 atoms, 4×4×4 k-mesh, 5×5×5 k-mesh for the density and further k-points of its own for the field's response): 23 s on 16 vCPUs (Intel Xeon)."]}}